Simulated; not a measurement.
{"formula": "TiVGa", "space_group": "P4/nmm", "property": "orbital make-up of the electronic states", "method": {"name": "r²SCAN, with Löwdin's projections of the states", "program": "our DFT code", "known_error": "In our tests on 61 crystals, our DFT code and VASP agreed within 0.05 eV on a centre and 1 point on a share nine times in ten, but another choice of orbitals often changes a share by 10 to 60% of itself, and typically moves a centre by 0.1 eV, or by 0.3 for an early metal's d and 0.7 for a metal's p."}, "notes": ["Our DFT code projects the states on free atoms' orbitals, made orthogonal by Löwdin's method, and our own script averages over energy, so counts and shares are approximate.", "A shell's centre is the mean energy of the middle 80% of its filled states, over all its element's atoms, and its marks are the means around their 10% and 90% points. Its count includes its share of the bonds, so a formally empty shell has one too.", "Energies are from the Fermi level, and states are counted down to −17 eV. A shell may have gaps between its marks, so its centre is a mean and needn't be a level. Weight in a distant band can pull a mark far out, and the centre too.", "Densities of states are of both spins, and are converged to about 5%, except beside narrow peaks and in dips. Those at the Fermi level are averaged over about 0.1 eV, so beside a steep edge they take in its tail.", "The rest of the states lies in shells that aren't named, such as most elements' outer s, or in no orbital, as between the atoms. Most metals' empty p shells aren't projected on, so their neighbours' counts and shares take in part of that weight."], "values": {"filled_shells": {"Ti 3d": {"electrons_per_atom": 2.9, "centre_eV": -1.5, "lower_mark_eV": -3.7, "upper_mark_eV": -0.6}, "V 3d": {"electrons_per_atom": 4.0, "centre_eV": -1.48, "lower_mark_eV": -3.7, "upper_mark_eV": -0.4}, "Ga 4s": {"electrons_per_atom": 1.2, "centre_eV": -7.0, "lower_mark_eV": -9.0, "upper_mark_eV": -3.5}, "Ga 4p": {"electrons_per_atom": 2.5, "centre_eV": -2.95, "lower_mark_eV": -6.4, "upper_mark_eV": -0.9}}, "states_at_the_fermi_level_per_eV_per_atom": 0.65, "mean_states_per_eV_per_atom_in_ranges_from_the_fermi_level": {"−1.5 to 0 eV": 1.06, "−0.3 to 0 eV": 0.58, "0 to 0.3 eV": 0.73, "0 to 1.5 eV": 1.03}, "shares_at_the_fermi_level_percent": {"V 3d": 59, "Ti 3d": 31, "Ga 4p": 7, "Ga 4s": 1, "the rest": 3}, "states_at_the_fermi_level_per_eV_per_atom_of_its_element": {"Ti 3d": 0.6, "V 3d": 1.15, "Ga 4s": 0.01, "Ga 4p": 0.13}}, "structure": {"origin_choice": 2, "cell": {"a": 3.124, "c": 9.182}, "sites": [["Ti", "2c", 0.25, 0.25, 0.0934], ["V", "2c", 0.25, 0.25, 0.4327], ["Ga", "2c", 0.25, 0.25, 0.726]], "relaxed_in": "r²SCAN", "starting_structure": "a calculated one from the Alexandria database"}, "ground_state": {"method": "r²SCAN", "program": "our DFT code", "energy_above_hull_meV_per_atom": 99, "magnetic_order": "none"}, "notes_on_the_results": {"notes": ["Within 1.5 eV of the Fermi level the density of states, per eV and atom and averaged over about 0.1 eV, is highest (2.20) at −0.85 eV. It stays above half of that from −1.18 to −0.68 eV. Within 1.5 eV of the Fermi level it is lowest (0.46) at −0.40 eV."]}, "run_times": {"this_property": ["Our DFT code, r²SCAN single point with density of states (6 atoms, 484 k-points, 3,087-point k-mesh for the density of states): 23 s on 4 vCPUs (AMD EPYC)."]}}